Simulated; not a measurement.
{"formula": "HfTiIrPd", "space_group": "F-43m", "property": "Bader charges", "method": {"name": "r²SCAN, with Bader's analysis of the density", "program": "our DFT code", "known_error": "In our tests on over 100 crystals, our DFT code's and VASP's mean charges of an element differed by 0.01 e in the median, and by about 0.3 e at most, in perchlorates, where our DFT code's match a calculation with all the electrons."}, "notes": ["A Bader charge is not an oxidation state: in a salt it's usually smaller, and in an alloy it also counts how the atoms share the space.", "Our own script averages the atoms' charges, and gives any maximum of the density on a bond between two like atoms of a non-metal or metalloid to those atoms.", "Electrons between the atoms, as in an electride, count as an atom's unless the density has a maximum there.", "The values leave out spin–orbit coupling."], "structure": {"cell": {"a": 6.419}, "sites": [["Hf", "4a", 0, 0, 0], ["Ti", "4b", 0.5, 0.5, 0.5], ["Ir", "4c", 0.25, 0.25, 0.25], ["Pd", "4d", 0.75, 0.75, 0.75]], "relaxed_in": "r²SCAN", "starting_structure": "a calculated one from the Alexandria database"}, "values": {"mean_charges_e": {"Hf": 1.72, "Ti": 1.47, "Ir": -2.09, "Pd": -1.1}, "mean_basin_volumes_Å3": {"Hf": 12.7, "Ti": 10.0, "Ir": 24.4, "Pd": 19.1}}, "ground_state": {"method": "r²SCAN", "program": "our DFT code", "energy_above_hull_meV_per_atom": 120, "magnetic_order": "none"}, "run_times": {"this_property": ["Our DFT code, r²SCAN single point with Bader charges (4 atoms, 15×15×15 k-mesh): 18 s on 4 vCPUs (Intel Xeon)."]}}